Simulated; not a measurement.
{"formula": "Na2LiAlH6", "space_group": "R-3", "property": "spin–orbit splittings at the band edges", "method": {"name": "r²SCAN with spin–orbit coupling", "program": "dft", "known_error": "In our tests on 11 semiconductors with no atom heavier than tellurium, r²SCAN's split-off energies were typically 5% under the measured ones (in Carrier and Wei, arXiv:cond-mat/0403409), while its gaps are usually too narrow, and its spin splittings have had only one test against measurement (Sakano et al., arXiv:1205.3005)."}, "notes": ["The bands, and so the gap, were made self-consistent with spin–orbit coupling, with no atom moved.", "The crystal has an inversion, which with time reversal keeps every level twofold, so no band's spins are split.", "Coordinates of k are in the reciprocal axes of the conventional cell.", "The remaining notes are on the crystal's structure and ground state.", "The gap in r²SCAN is typically 20 to 30% too narrow, by our tests."], "values": {"r²SCAN_gap_without_the_coupling_eV": 3.61, "r²SCAN_gap_with_the_coupling_eV": 3.61, "valence_top_at": "zone-boundary point k = (0, 0.5, 1)", "conduction_bottom_at": "Γ", "valence_spin_splitting_meV": 0, "valence_spin_splitting_coefficient_α_eV_Å": 0, "conduction_spin_splitting_meV": 0, "conduction_spin_splitting_coefficient_α_eV_Å": 0}, "structure": {"cell": {"a": 5.166, "c": 12.607}, "sites": [["Na", "6c", 0, 0, 0.2506], ["Li", "3a", 0, 0, 0], ["Al", "3b", 0, 0, 0.5], ["H", "18f", 0.0195, 0.4591, 0.2461]], "relaxed_in": "r²SCAN", "starting_structure": "a calculated one from the Alexandria database"}, "ground_state": {"method": "r²SCAN", "program": "dft", "energy_above_hull_meV_per_atom": 0, "magnetic_order": "none"}, "notes_on_the_results": {"notes": ["Without the coupling, neither edge is a threefold level that lies clear of the other bands, so no split-off energy is given."]}, "run_times": {"this_property": ["r²SCAN+SOC single point with band energies (10 atoms, 98 k-points, with a search for the band edges over many further k-points): 3 s on 16 vCPUs (Intel Xeon)."]}}